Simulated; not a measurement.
{"formula": "Sr2Cu5F14", "space_group": "C2/c", "property": "band gap and magnetic moments under pressure", "method": {"name": "r²SCAN, from cells of slightly less and more volume with the shape and atoms relaxed, at 0 K", "program": "dft", "known_error": "In our tests of r²SCAN on nine mostly stiff crystals without moments, the gap's dE/d ln V was on average 1.0 eV from the measured one and its dE/dP 7 meV per GPa, though a soft crystal's error per GPa can be many times that, and those tests say nothing of a magnet's slopes."}, "notes": ["The remaining notes are on the crystal's structure and ground state.", "r²SCAN can choose the wrong magnetic order, or give one to a crystal that really has none."], "caution": "Some of these results are doubtful; see the notes after them.", "values": {"gap_slope_with_pressure_meV_per_GPa": 4.5, "gap_slope_with_log_volume_eV": -0.3, "least_direct_gap_slope_with_log_volume_eV": -0.14, "log_moment_slope_with_log_volume": 0.01, "hydrostatic_bulk_modulus_GPa": 65.8}, "structure": {"cell": {"a": 17.738, "b": 6.444, "c": 10.307, "beta": 118.35}, "sites": [["Sr", "8f", 0.1692, 0.1183, 0.1382], ["Cu", "4e", 0, 0.1382, 0.25], ["Cu", "8f", 0.0396, 0.3538, 0.642], ["Cu", "8f", 0.176, 0.3841, 0.4938], ["F", "8f", 0.0408, 0.3514, 0.1386], ["F", "8f", 0.044, 0.062, 0.6465], ["F", "8f", 0.0775, 0.351, 0.8976], ["F", "8f", 0.1101, 0.1363, 0.4109], ["F", "8f", 0.1488, 0.3444, 0.6506], ["F", "8f", 0.2207, 0.3673, 0.3598], ["F", "8f", 0.2467, 0.0895, 0.8883]], "relaxed_in": "r²SCAN", "starting_structure": "a calculated one from the Open Quantum Materials Database"}, "ground_state": {"method": "r²SCAN", "program": "dft", "energy_above_hull_meV_per_atom": 22, "band_gap_eV": 1.21, "magnetic_order": "antiferromagnetic"}, "notes_on_the_results": {"notes": ["With 2% less and more volume (steps of 0.02 in ln V), and the shape and atoms relaxed, in the same magnetic order, the pressure changes by +1.40 and −1.23 GPa, which is a bulk modulus of 65.8 GPa. Each 1% of volume changes a by 0.41%, b by 0.09% and c by 0.47%, and the angles too.", "The r²SCAN gap changes by +7 meV when squeezed and by −5 meV when stretched, so dE/d ln V is −0.30 eV and dE/dP is 4.5 meV per GPa.", "The least direct gap changes by +2 meV when squeezed and by −3 meV when stretched, so its dE/d ln V is −0.14 eV and its dE/dP is 2.2 meV per GPa.", "The integral of the spin density's size, which is 0.24 μB per atom, changes by −0.03% when squeezed and by +0.02% when stretched, so d ln m/d ln V is 0.01.", "A slope of under 1 eV in the volume is within the method's error, so even its sign is unsure.", "The remaining notes are on the crystal's structure and ground state.", "Without a U, the gap in r²SCAN of a compound with moments on an open d shell can be several times too narrow."]}, "run_times": {"this_property": ["r²SCAN relaxation in a fixed cell, 7 runs (42 atoms, 72 k-points, spin-polarised): from 2.3 min (2 steps) to 9.3 min (5 steps) on 16 vCPUs (Intel Xeon), summing to 42 min.", "r²SCAN single point with band energies, 3 runs (42 atoms, 72 k-points, bands at 51 k-points, spin-polarised): 2.9 to 5.2 min each on 16 vCPUs (Intel Xeon), summing to 12 min.", "Together these used 14 vCPU-hours."]}}